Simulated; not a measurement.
{"formula": "Co2Si3", "space_group": "P-4c2", "property": "surface energy and work function", "of": {"face": "(1 0 0)", "terminations": ["Si, with 2 Co at 0.81 Å beneath it as cut", "Si, with Si at 0.15 Å and 2 Co at 1.07 Å beneath it as cut"]}, "method": {"name": "r²SCAN on a slab", "program": "dft", "known_error": "In our r²SCAN tests on four faces of Fe and Ni, work functions were 0.25 to 1.0 eV too low, and Fe's mean surface energy matched measurement; other magnets' are untested."}, "notes": ["Those differ slightly, which adds to the error of any difference between the runs, and can by itself fail a check.", "The surface stress is rough: in our test on one face of a metal, it went from 0.8 to 1.9 N/m with the mesh and the thickness.", "The moments are sizes, for each element's outermost atoms, however deep those lie. Each is within a sphere whose radius is about 0.4 of its atom's shortest bond, so a change in that bond at the face changes the value by that alone.", "The cut breaks 26.9 Co–Si (2.22 to 2.48 Å) and 4.5 Si–Si (2.55 Å) bonds per nm², for the two new faces together.", "The slab's two sides differ, so its energy and stress are their means, and any pair of numbers is in the order of the terminations.", "The slab is bare and stoichiometric. A learned potential (PET-OMat) chose its cut and starting positions, from which r²SCAN relaxed it, with its middle held. A reconstruction may have been missed, and no other thickness was tried.", "The remaining notes are on the crystal's structure and ground state.", "A real form can lie above another if it is made at high pressure or temperature. DFT can also misrank two forms, as r²SCAN puts rutile above anatase, and hcp Co above bcc.", "r²SCAN puts the magnetic metals Cr, Fe and Co too low in energy beside many of their compounds, so one that has been made can seem unstable, most of all where that element is among its competing phases."], "caution": "Some of these results are doubtful; see the notes after them.", "structure": {"cell": {"a": 5.349, "c": 8.336}, "sites": [["Co", "2a", 0, 0, 0.25], ["Co", "2d", 0.5, 0.5, 0], ["Co", "4i", 0, 0.5, 0.1304], ["Si", "4e", 0.3276, 0.3276, 0.25], ["Si", "8j", 0.152, 0.3007, 0.9057]], "relaxed_in": "r²SCAN", "starting_structure": "a calculated one from the Materials Project", "slab": {"atoms": 40, "thickness_A": 10.7, "surface_cell": {"a": 5.35, "b": 8.34, "gamma": 90.0}}}, "values": {"mean_surface_energy_J_per_m2": 1.39, "work_function_eV": [4.77, 4.93], "mean_tensile_surface_stress_averaged_over_directions_N_per_m": 3.5, "outer_atoms_move_out_from_slab_middle_A": [{"Si": -0.27}, {"Si": -0.07}], "moment_within_spheres_of_topmost_atoms_μB": [{"Co": {"least": 0.2, "greatest": 0.88}}, {"Co": 0.54}], "their_moment_within_spheres_in_the_crystal_μB": [{"Co": 0.47}, {"Co": 0.5}]}, "ground_state": {"method": "r²SCAN", "program": "dft", "energy_above_hull_meV_per_atom": 264, "magnetic_order": "ferromagnetic"}, "notes_on_the_results": {"notes": ["Relaxing forms new Co–Si bonds of 2.42 Å in place of severed ones.", "The slab was started in the crystal's magnetic order, and no other was tried, but the spins of some Co atoms near a face turned over.", "Another cut of this face, which the learned potential puts about as low or lower, wasn't calculated to the end or failed a check.", "The remaining notes are on the crystal's structure and ground state.", "Another structure of this formula, one from OQMD in space group P-3m1, lies 204 meV per atom below the crystal.", "DFT often gives a metal weak moments that the real one lacks, so this one's may not be real."]}, "run_times": {"this_property": ["The learned potential PET-OMat, first guess at the structure, which DFT may not use (20 atoms): 11 s on 4 vCPUs (AMD EPYC).", "The learned potential PET-OMat, screening and relaxations of candidate slabs, 5 runs: from 2.6 min (at most 96 atoms, 1 face) to 8.7 min (at most 96 atoms, 7 faces) on 16 vCPUs (AMD EPYC), summing to 28 min.", "r²SCAN relaxation in a fixed cell, 4 runs (spin-polarised, cell with vacuum): from 3.8 min (80 atoms, 25 k-points, 9 steps) to 7.4 min (40 atoms, 49 k-points, 18 steps) on 16 vCPUs (AMD EPYC), summing to 22 min.", "r²SCAN single point, 2 runs (spin-polarised, cell with vacuum): 25 min (40 atoms, 121 k-points) and 69 min (80 atoms, 44 k-points) on 16 vCPUs (AMD EPYC).", "r²SCAN single point, 6 runs (spin-polarised): from 55 s (20 atoms, 968 k-points) to 9.4 min (80 atoms, 44 k-points, cell with vacuum) on 16 vCPUs (AMD EPYC), summing to 18 min.", "r²SCAN single point (80 atoms, 64 k-points, spin-polarised, cell with vacuum): 2.7 min on 32 vCPUs (AMD EPYC).", "r²SCAN relaxation in a fixed cell, 2 runs (spin-polarised, cell with vacuum): 35 min (40 atoms, 35 k-points, 8 steps) and 1.8 h (80 atoms, 21 k-points, 9 steps) on 16 vCPUs (AMD EPYC).", "r²SCAN relaxation in a fixed cell, with its SCF unconverged, 2 runs (80 atoms, 20 k-points, spin-polarised, cell with vacuum): 73 min to 1.8 h each on 16 vCPUs (AMD EPYC).", "r²SCAN relaxation in a fixed cell, out of memory (80 atoms, 20 k-points, spin-polarised, cell with vacuum): 22 s on 32 vCPUs (AMD EPYC).", "Together these used 131 vCPU-hours.", "These runs were for 6 cuts of its faces together."]}}